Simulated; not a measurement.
{"formula": "Li2PbNpS4", "space_group": "P2/m", "property": "relaxed structure and formation energy", "method": {"name": "r²SCAN", "program": "dft", "known_error": "On compounds of Pa to Cm in our tests, with or without rVV10, it missed over 50 measured formation enthalpies by 0.07 to 0.08 eV per atom and 147 volumes by 2.2% on average."}, "notes": ["A learned potential took the relaxation's first steps, and DFT finished it. No distortion of lower symmetry was looked for, except any that an order of spins or orbitals brings, so the crystal may be unstable against one.", "The values with spin–orbit coupling rest on a further run, with no atom moved and the spins started along c. All the others leave it out. With Pa to Cm we haven't tested the coupling's effect on the formation energy against measurement, and it can differ much between functionals and between programs.", "The hull is built from a list of measured and predicted phases of these elements, in the same method. Most of those were relaxed by a learned potential and then loosely by DFT, which in a few left the potential's cell as it was.", "In our tests the cohesive energies of Th to Cm missed by up to 1 eV per atom.", "Without spin–orbit coupling, which lowers free atoms of Tl, Pb, Bi and Po, the cohesive energy is too high.", "A label such as Li1 counts that element's sites, in the structure's order.", "The formation energy is relative to bcc Li, fcc Pb, α-Np and orthorhombic S₈.", "Our list of phases has no other structure of this formula, so none was compared.", "A partly filled 5f shell has several states in r²SCAN, and a calculation can end in one that is up to 0.1 eV per atom above the lowest, with another gap and another ranking of the magnetic orders.", "The moments on neptunium are the spins alone, without the orbital moment, which opposes the spin and is usually as large or larger. The real moments on neptunium, and their order, may be quite different, or they may vanish.", "Neptunium has no stable isotope, so this crystal is radioactive.", "r²SCAN can choose the wrong magnetic order, or give one to a crystal that really has none."], "values": {"formation_energy_eV_per_atom": -1.418, "energy_above_hull_meV_per_atom": 35, "cohesive_energy_eV_per_atom": 4.19, "band_gap_eV": 0.72, "gap_is_direct": false, "least_direct_gap_eV": 0.92, "density_g_per_cm3": 5.54, "volume_Å3_per_atom": 21.96, "magnetic_order": "antiferromagnetic", "kind_of_order_is_decided_in_this_method": true, "net_moment_μB_per_formula_unit": 0.0, "formation_energy_with_spin_orbit_eV_per_atom": -1.382, "band_gap_with_spin_orbit_eV": 0.67, "dimensions_of_bonding": 3, "is_polar": false, "nearest_neighbours_Å": {"Np–S": 2.65, "Li–S": 2.68, "Pb–S": 2.91}, "neighbours": {"Li1": "6 S (4 at 2.82 and 2 at 3.04 Å) [LiS₆ octahedron, angles 83 to 97°]", "Li2": "6 S (4 at 2.68 and 2 at 2.75 Å) [LiS₆ octahedron, angles 84 to 96°]", "Pb": "6 S (4 at 2.91 and 2 at 2.93 Å) [PbS₆ octahedron, angles 83 to 97°]", "Np": "6 S (2 at 2.65 and 4 at 2.76 Å) [NpS₆ octahedron]", "S1": "1 Np at 2.65 Å, 3 Li (2 at 2.68 and 1 at 3.04 Å) and 2 Pb at 2.91 Å", "S2": "3 Li (1 at 2.75 and 2 at 2.82 Å), 2 Np at 2.76 Å and 1 Pb at 2.93 Å"}, "shortest_distances_of_other_pairs_Å": {"Li–Pb": 3.86, "Li–Np": 3.86, "Li–Li": 3.99, "Pb–Pb": 3.99, "Np–Np": 3.99}, "lowest_mixture_of_other_formulas": [{"formula": "Li2NpS3", "space_group": "Cmmm", "share_of_atoms": 0.75, "formation_energy_eV_per_atom": -1.715, "structure_is_from": "our own calculations"}, {"formula": "PbS", "space_group": "Fm-3m", "share_of_atoms": 0.25, "formation_energy_eV_per_atom": -0.666, "structure_is_from": "the Materials Project"}], "energy_above_that_mixture_meV_per_atom": 35}, "structure": {"cell": {"a": 6.612, "b": 3.988, "c": 7.143, "beta": 111.16}, "sites": [["Li", "1a", 0, 0, 0], ["Li", "1f", 0, 0.5, 0.5], ["Pb", "1e", 0.5, 0.5, 0], ["Np", "1g", 0.5, 0, 0.5], ["S", "2m", 0.2469, 0, 0.7149], ["S", "2n", 0.2464, 0.5, 0.2618]], "relaxed_in": "r²SCAN", "before_relaxation": {"source": "a calculated one from the Alexandria database", "space_group": "P2/m", "cell": {"a": 6.61, "b": 3.97, "c": 7.142, "beta": 111.52}, "sites": [["Li", "1a", 0, 0, 0], ["Li", "1f", 0, 0.5, 0.5], ["Pb", "1e", 0.5, 0.5, 0], ["Np", "1g", 0.5, 0, 0.5], ["S", "2m", 0.2451, 0, 0.7118], ["S", "2n", 0.2467, 0.5, 0.2625]]}}, "notes_on_the_results": {"notes": ["Through its 6 S, Li1 shares edges with 6 Li, 4 Pb and 2 Np, and corners with 6 Np. Through its 6 S, Li2 shares edges with 6 Li, 2 Pb and 4 Np, and corners with 6 Pb. Through its 6 S, Pb shares edges with 6 Li, 2 Pb and 4 Np, and corners with 6 Li. Through its 6 S, Np shares edges with 6 Li, 4 Pb and 2 Np, and corners with 6 Li.", "Its gap is called direct or indirect in the zone of the magnetic cell, which is twice as large as the crystal's primitive cell and folds its bands. r²SCAN puts the filled 5f levels of neptunium too high and the empty ones too low, so the real gap may be much wider than r²SCAN's.", "Spin–orbit coupling changes the gap by at most a third, and on average narrows the direct gaps by under a third of the least one, so the bands are taken not to be inverted by it."]}, "run_times": {"relaxation_and_ground_state": ["The learned potential PET-OMat, first guess at the structure, which DFT may not use (8 atoms): 11 s on 4 vCPUs (AMD EPYC).", "r²SCAN single point, 8 runs (8 atoms): from 25 s (96 k-points, light settings) to 2.4 min (120 k-points, spin-polarised, light settings) on 4 vCPUs (Intel Xeon), summing to 14 min.", "r²SCAN single point, 9 runs (spin-polarised): from 20 s to 78 s (both of those: 16 atoms, 60 k-points, light settings) on 16 vCPUs (Intel Xeon), summing to 5.5 min.", "r²SCAN relaxation, 4 runs (spin-polarised): from 42 s (8 atoms, 240 k-points, 2 steps) to 1.8 min (8 atoms, 120 k-points, 9 steps) on 16 vCPUs (Intel Xeon), summing to 5.2 min.", "r²SCAN single point with band energies, 3 runs (16 atoms, spin-polarised): from 22 s (40 k-points, bands at 14 k-points) to 1.8 min (120 k-points, bands at 137 k-points) on 16 vCPUs (Intel Xeon), summing to 3.4 min.", "r²SCAN+SOC single point with band energies, 2 runs (16 atoms, 40 k-points): 3.7 min (bands at 14 k-points) and 36 min (with a search for the band edges over many further k-points) on 16 vCPUs (Intel Xeon).", "Together these used 15 vCPU-hours."]}}